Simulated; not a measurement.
{"formula": "PdCu5Al2", "space_group": "Pbam", "property": "optical response and colour of a metal", "method": {"name": "r²SCAN", "program": "dft", "known_error": "In our tests on 21 metals, its reflectance near 633 nm missed the measured one by 4 percentage points in the median, but by 19 to 28 in copper, TiN and AuAl₂, and in an earlier test by 38 in VN."}, "notes": ["The spectrum is that of independent particles, without local fields or spin–orbit coupling. The free electrons' damping isn't calculated, but taken as 0.1 eV. The transitions between bands are smeared by 0.1 eV, and their lifetimes, which would smooth peaks and dips, are left out.", "A reflectance is a flat surface's at normal incidence, and the colour is that of its mirror reflection in daylight. They and ε are means over polarisations. The film is free-standing and has that mean ε, and the sunlight is AM1.5G. The sphere is far smaller than the wavelength, and a value for a range is a mean over photon energy. The dip is the lowest clear local minimum from 390 to 750 nm, and its place is only rough.", "r²SCAN puts the filled d bands of Cu too high, so any transitions from them begin too low, in a true metal by some tenths of an eV.", "The lowest plasmon is taken as the first energy at which ε₁ rises through zero with an ε₂ under 2, or under 5 if that zero is sharp. The strongest peak of energy loss can lie far higher. Over 8 eV ε₁ often grazes zero, so the plasmon can be many eV wide, and another zero could have counted. Its energy hasn't been tested against measurement."], "structure": {"cell": {"a": 5.237, "b": 10.478, "c": 3.647}, "sites": [["Pd", "2a", 0, 0, 0], ["Cu", "2c", 0, 0.5, 0], ["Cu", "4g", 0.0103, 0.2551, 0], ["Cu", "4h", 0.2361, 0.6312, 0.5], ["Al", "4h", 0.2412, 0.876, 0.5]], "relaxed_in": "r²SCAN", "starting_structure": "a calculated one from the Alexandria database"}, "values": {"unscreened_plasma_energy_of_free_electrons_eV": 7.02, "least_unscreened_plasma_energy_over_polarisations_eV": 6.71, "polarisation_of_plasmon_and_onset": "none, as they are those of the mean ε", "lowest_plasmon_eV": 16.65, "interband_onset_eV": null, "reflectance_percent": {"450 nm": 45, "550 nm": 55, "633 nm": 72, "650 nm": 76}, "permittivity_at_633_nm": {"ε1": -9.2, "ε2": 6.2}, "dip_in_reflectance": {"wavelength_nm": 480, "reflectance_percent": 43}, "interband_ε2": {"0.5 eV": 78, "0.75 eV": 32, "1 eV": 16, "1.25 eV": 8.5, "1.5 eV": 5.8, "2 eV": 5.8, "3 eV": 10, "5 eV": 5.8}, "plasmonic_quality_−ε1/ε2_at_633_nm": 1.5, "colour_CIELAB": {"L*": 80, "a*": 8, "b*": 12, "C*": 15}, "sunlight_absorbed_by_an_opaque_piece_percent": 25, "daylight_through_a_10_nm_film_percent": 46, "width_of_hyperbolic_range_eV": 0.0, "absorption_of_a_small_sphere_in_water_um2_per_um3": {"400 to 700 nm": 26, "700 to 1350 nm": 1.9}, "mean_interband_ε2_from_800_to_2500_nm": 22}, "ground_state": {"method": "r²SCAN", "program": "dft", "energy_above_hull_meV_per_atom": 41, "magnetic_order": "none"}, "notes_on_the_results": {"notes": ["The DFT code found the electrons' ground state again for the spectrum, with its own PAW datasets, at the structure that an earlier build had relaxed. The spectrum's ε₁ includes, at each photon energy, the part from the empty bands above those that are summed, and from the atoms' cores where their datasets allow that.", "The free electrons' plasma energy is 7.02 eV (6.7 along a, 7.1 along b and 7.3 along c). The mean ε₁ first rises through zero at 10.48 eV, but with an ε₂ of 2.3 that is too damped to count as a plasmon. With such a loss a zero counts only if its width is under a fifth of its energy, and this one's width is more than that energy. The lowest zero that is sharp, or has little loss, is the plasmon at 16.65 eV.", "Up to 8 eV, the mean ε₂ of the transitions between bands has a local peak of 11 at 3.1 eV. It is already over 1 at 0.3 eV, the lowest energy that is looked at, so no onset is given. A clear window, in which it stays under 1 just above the plasmon, is looked for only where the plasmon lies under 5 eV.", "At 633 nm, by axis, ε is −7.9 + 7.6i along a, −9.2 + 5.5i along b and −10 + 5.5i along c. Depending on the polarisation, it reflects 66% along a, 74% along b and 77% along c, a contrast of 11 points.", "Between 0.5 and 5 eV, a small sphere of it in water absorbs with its most prominent peak at 2.43 eV, where its cross-section for each volume is 33 μm² per μm³ and ε is −2.6 + 6.7i for the polarisation that absorbs most. By 5 eV that cross-section has risen further, to 76. The sphere's plasmon needs ε₁ near −3.5 and a small ε₂.", "From 2.61 eV to 2.79 eV, ε₁ is negative for one polarisation and positive for another. But to count as hyperbolic it has to be larger in size than ε₂ in both, and no such range is 0.05 eV wide. Within that stretch it comes nearest at 2.68 eV, where ε is −1.8 + 10i along a, 0.39 + 9.2i along b and −1.4 + 9.8i along c.", "ε₁ only grazes zero at the plasmon of 16.65 eV, so a small change in ε₁ would remove that crossing. At energies just above the plasmon it stays under 0.02, and it turns negative again at 17.06 eV. Its widest positive stretch after that is from 17.82 eV to the spectrum's end, at 23.41 eV."]}, "run_times": {"this_property": ["r²SCAN single point with independent-particle optics (16 atoms, 288 k-points, 77 empty bands, k·p interpolation between 144 of the k-points): 95 s on 16 vCPUs (Intel Xeon)."]}}